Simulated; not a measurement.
{"formula": "NiRh2Se4", "space_group": "C2/m", "property": "phonon-limited electrical resistivity", "method": {"name": "An attempt at harmonic phonons and their coupling to each spin's electrons by linear response in PBEsol, without spin–orbit coupling", "program": "dft", "known_error": "It leaves out magnons and disorder of the spins, and in our tests it gave 0.24 to 0.79 times the measured resistivities of seven magnets that are ordered at 300 K, and Fe's current a polarisation of 21%, against 77% measured in a film (arXiv:2412.20531)."}, "notes": ["It's in PBEsol since we don't run r²SCAN's linear response on magnets.", "The remaining notes are on the crystal's structure and ground state.", "A real form can lie above another if it is made at high pressure or temperature. DFT can also misrank two forms, as r²SCAN puts rutile above anatase, and hcp Co above bcc.", "Without a U, r²SCAN can turn an insulating sulfide or selenide with moments into a metal, as r²SCAN did GaV₄S₈ in our tests, though most such metals had no gap in HSE06 either.", "r²SCAN can give a metal moments that are too large, or that the real one lacks, and can choose the wrong order."], "caution": "The crystal's structure or ground state is in some doubt; see the notes after the results.", "structure": {"cell": {"a": 12.594, "b": 3.683, "c": 6.402, "beta": 119.86}, "sites": [["Ni", "2a", 0, 0, 0], ["Rh", "4i", 0.2603, 0, 0.2732], ["Se", "4i", 0.1263, 0, 0.4543], ["Se", "4i", 0.3699, 0, 0.0309]], "relaxed_in": "r²SCAN", "starting_structure": "a measured one from the Crystallography Open Database"}, "values": {"resistivity_300K_microohm_cm": null}, "ground_state": {"method": "r²SCAN", "program": "dft", "energy_above_hull_meV_per_atom": 49, "magnetic_order": "antiferromagnetic"}, "notes_on_the_results": {"notes": ["No value is given. PBEsol loses its moments, so the response would be of another state than the ground state's. Either state may be the real one.", "The remaining notes are on the crystal's structure and ground state.", "The crystal lies 49 meV per atom above another structure of this formula, one built by analogy with a form of NiRh₂S₄, in space group Fd-3m.", "A non-collinear magnetic order, of which none was calculated, is likely to be lower."]}, "run_times": {"this_property": ["PBEsol single point (14 atoms, 36 k-points, spin-polarised): 15 s on 4 vCPUs (AMD EPYC).", "PBEsol single point, 2 runs (14 atoms, 360 k-points): 17 s and 25 s (spin-polarised) on 16 vCPUs (AMD EPYC).", "PBEsol relaxation (14 atoms, 150 k-points, 8 steps): 18 s on 16 vCPUs (AMD EPYC).", "Together these used 17 vCPU-minutes."]}}